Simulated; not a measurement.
{"formula": "CsNaNiH6", "space_group": "P312", "property": "spin–orbit splittings at the band edges", "method": {"name": "r²SCAN with spin–orbit coupling", "program": "dft", "known_error": "In our tests on 11 semiconductors with no atom heavier than tellurium, r²SCAN's split-off energies were typically 5% under the measured ones (in Carrier and Wei, arXiv:cond-mat/0403409), while its gaps are usually too narrow, and its spin splittings have had only one test against measurement (Sakano et al., arXiv:1205.3005)."}, "notes": ["The bands, and so the gap, were made self-consistent with spin–orbit coupling, with no atom moved.", "Coordinates of k are in the reciprocal axes of the conventional cell.", "The remaining notes are on the crystal's structure and ground state.", "The gap in r²SCAN is typically 20 to 30% too narrow, by our tests."], "structure": {"cell": {"a": 5.268, "c": 5.848}, "sites": [["Cs", "1a", 0, 0, 0], ["Na", "1d", "1/3", "2/3", 0.5], ["Ni", "1f", "2/3", "1/3", 0.5], ["H", "6l", 0.4398, 0.1053, 0.6515]], "relaxed_in": "r²SCAN", "starting_structure": "a calculated one from the Alexandria database"}, "values": {"r²SCAN_gap_without_the_coupling_eV": 4.03, "r²SCAN_gap_with_the_coupling_eV": 4.02, "valence_top_at": "near k = (0.02, 0, 0.27)", "conduction_bottom_at": "L", "valence_spin_splitting_meV": 7, "conduction_spin_splitting_meV": 0, "conduction_spin_splitting_coefficient_α_eV_Å": 0.11}, "ground_state": {"method": "r²SCAN", "program": "dft", "energy_above_hull_meV_per_atom": 63, "magnetic_order": "none"}, "notes_on_the_results": {"notes": ["Without the coupling, neither edge is a threefold level that lies clear of the other bands, so no split-off energy is given.", "Spins at the valence edge: the band's two branches lie 6.5 meV apart. The edge is a valley away from the k-points at which time reversal makes them meet, so it has no linear coefficient. Of such points the band comes nearest to the edge at Γ, 32 meV lower, near which its branches part by 2αk, with α of 0.14 eV Å along [0 0 1] and 0.09 across it.", "Spins at the conduction edge: the band's two branches lie within 1 meV of each other. Near L they part by 2αk, with a linear coefficient α of 0.11 eV Å across [2 1 0] and next to nothing along it. The spins circle round the point at right angles to k, in Rashba's pattern. Their component along any one axis makes up at most 54% of their squared length, with each direction of k weighted by its splitting squared. Rashba's pattern makes up 99% of the spins' squared length, with the same weights."]}, "run_times": {"this_property": ["r²SCAN+SOC single point with band energies (9 atoms, 81 k-points, with a search for the band edges over many further k-points): 12 s on 16 vCPUs (Intel Xeon)."]}}